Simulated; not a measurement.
{"formula": "SrCa", "space_group": "Pmmn", "property": "Bader charges", "method": {"name": "r²SCAN, with Bader's analysis of the density", "program": "our DFT code", "known_error": "In our tests on over 100 crystals, our DFT code's and VASP's mean charges of an element differed by 0.01 e in the median, and by about 0.3 e at most, in perchlorates, where our DFT code's match a calculation with all the electrons."}, "notes": ["A Bader charge is not an oxidation state: in a salt it's usually smaller, and in an alloy it also counts how the atoms share the space.", "Our own script averages the atoms' charges, and gives any maximum of the density on a bond between two like atoms of a non-metal or metalloid to those atoms.", "Electrons between the atoms, as in an electride, count as an atom's unless the density has a maximum there."], "caution": "The crystal's structure or ground state is in some doubt; see the notes after the results.", "structure": {"origin_choice": 2, "cell": {"a": 4.169, "b": 5.647, "c": 8.405}, "sites": [["Sr", "2a", 0.25, 0.25, 0.1355], ["Ca", "2a", 0.25, 0.25, 0.6153]], "relaxed_in": "r²SCAN", "starting_structure": "a calculated one from the Alexandria database"}, "values": {"mean_charges_e": {"Sr": 0.58, "Ca": -0.58}, "mean_basin_volumes_Å3": {"Sr": 40.1, "Ca": 58.8}}, "ground_state": {"method": "r²SCAN", "program": "our DFT code", "energy_above_hull_meV_per_atom": 26, "magnetic_order": "none"}, "notes_on_the_results": {"notes": ["The remaining notes are on the crystal's structure and ground state.", "The crystal's relaxation moved far from the starting structure.", "In the search of magnetic orders, one start lost its moments as it relaxed, and ended about 21 meV per atom below the ground state that is given, in another structure. So the crystal has a lower form."]}, "run_times": {"this_property": ["Our DFT code, r²SCAN single point with Bader charges (4 atoms, 1,080 k-points): 37 s on 4 vCPUs (Intel Xeon)."]}}